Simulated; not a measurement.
{"formula": "NiRhAuSn", "space_group": "F-43m", "property": "Bader charges", "method": {"name": "r²SCAN, with Bader's analysis of the density", "program": "our DFT code", "known_error": "In our tests on over 100 crystals, our DFT code's and VASP's mean charges of an element differed by 0.01 e in the median, and by about 0.3 e at most, in perchlorates, where our DFT code's match a calculation with all the electrons."}, "notes": ["A Bader charge is not an oxidation state: in a salt it's usually smaller, and in an alloy it also counts how the atoms share the space.", "Our own script averages the atoms' charges, and gives any maximum of the density on a bond between two like atoms of a non-metal or metalloid to those atoms.", "Electrons between the atoms, as in an electride, count as an atom's unless the density has a maximum there.", "The values leave out spin–orbit coupling."], "values": {"mean_charges_e": {"Ni": 0.08, "Rh": -0.37, "Au": -0.44, "Sn": 0.72}, "mean_basin_volumes_Å3": {"Ni": 11.9, "Rh": 16.0, "Au": 17.9, "Sn": 15.7}}, "structure": {"cell": {"a": 6.265}, "sites": [["Ni", "4a", 0, 0, 0], ["Rh", "4b", 0.5, 0.5, 0.5], ["Au", "4c", 0.25, 0.25, 0.25], ["Sn", "4d", 0.75, 0.75, 0.75]], "relaxed_in": "r²SCAN", "starting_structure": "a calculated one from the Open Quantum Materials Database"}, "ground_state": {"method": "r²SCAN", "program": "our DFT code", "energy_above_hull_meV_per_atom": 126, "magnetic_order": "none"}, "run_times": {"this_property": ["Our DFT code, r²SCAN single point with Bader charges (4 atoms, 15×15×15 k-mesh): 31 s on 4 vCPUs (Intel Xeon)."]}}